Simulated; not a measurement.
{"formula": "BaYAgTe3", "space_group": "Cmcm", "property": "point defect", "of": {"defect": "Dy on Y's site"}, "method": {"name": "HSE06 supercell at one k-point, with the atoms held where r²SCAN+rVV10 left them after a search in PBEsol, and corrected for its size, with the 4f electrons of Dy held in the core, as many as Dy³⁺ has", "program": "VASP 6.6.1, with our DFT code for the band gap and the permittivities, and pydefect 0.10.1 for the correction", "known_error": "This sort of defect wasn't checked systematically, but donors' levels deeper than 0.1 eV were 0.3 eV from measured ones on average, and anion vacancies' 0.5 eV; any level at which the 4f shell of Dy gains or loses an electron is missing, and so is any charge that needs one."}, "notes": ["Charges from +2 to −2 were calculated, in a supercell of 48 atoms whose images lie 10.1 Å apart. There, at one mean-value k-point, away from Γ, VASP relaxed 15 defect structures with PBEsol, and then, with r²SCAN+rVV10, the best at each charge that the defect held. A relaxation stops, often at its first step in the second functional, once it is predicted to gain under 4 meV more in the first or 8 meV in the second, and that gain is counted. One that runs out of steps may have up to 50 meV left. The size correction (after Kumagai and Oba) uses a static permittivity of 13.5 to 16.9 by axis.", "The 4f electrons of Dy are held in the core, so any band edge, level or trapping that they would bring is left out.", "An electron that might trap itself beside it wasn't sought. Only the nearest neighbours are listed, so longer bonds may be left out.", "The remaining notes are on the crystal's structure and ground state.", "r²SCAN+rVV10 puts Cu's and Ag's filled d levels too high, so such a compound's gap is typically 0.6 to 1.1 eV too narrow, and can close.", "With spin–orbit coupling a gap in r²SCAN+rVV10 is usually too narrow, so it needn't be nearer the real one than the gap without."], "values": {"host_band_gap_eV": 1.36, "stable_charges": [0], "transition_levels": []}, "structure": {"cell": {"a": 4.505, "b": 14.955, "c": 11.417}, "sites": [["Ag", "4c", 0, 0.4683, 0.25], ["Ba", "4c", 0, 0.7551, 0.25], ["Y", "4a", 0, 0, 0], ["Te", "4c", 0, 0.0797, 0.25], ["Te", "8f", 0, 0.3608, 0.0509]], "relaxed_in": "r²SCAN+rVV10", "starting_structure": "a measured one from the Crystallography Open Database"}, "ground_state": {"method": "r²SCAN+rVV10", "program": "our DFT code", "energy_above_hull_meV_per_atom": 0, "magnetic_order": "none"}, "notes_on_the_results": {"notes": ["VASP then ran HSE06 on one of the defect's structures and on the perfect cell, with the atoms held. Those are the states that were stable in r²SCAN or might become so, and the hybrid hasn't tested any other charge. The valence-band top is the perfect cell's highest level, moved by r²SCAN's step from its k-point to the true top, and the gap of 1.4 eV is HSE06's by our DFT code. These values leave out spin–orbit coupling, which narrows the ground state's gap by 0.23 eV.", "The defect is neutral at every Fermi level, with no level found in the gap. No positive state was found to be stable in the gap. No negative state was found to be stable in the gap.", "Counting from the valence-band top, the study from r²SCAN+rVV10's energies, in the same gap, has no level in the gap.", "At a charge of 0, it has 6 Te at 3.09 to 3.12 Å and 4 Ag at 3.67 Å, where Y had 6 Te at 3.09 to 3.12 Å and 4 Ag at 3.67 Å."]}, "run_times": {"this_property": ["Our DFT code, r²SCAN single point, 2 runs (12 atoms): 11 s (24 k-points) and 41 s (120 k-points) on 4 vCPUs.", "Our DFT code, r²SCAN single point with band energies (12 atoms, 24 k-points, bands at 49 k-points): 8 s on 16 vCPUs (AMD EPYC).", "Our DFT code, r²SCAN single point with band energies, 2 runs (12 atoms): 25 s (24 k-points, bands at 8 k-points) and 41 s (81 k-points, bands at 4 k-points) on 4 vCPUs (Intel Xeon).", "Our DFT code, HSE06 single point (12 atoms, 48 k-points): 76 s on 32 vCPUs (AMD EPYC).", "Our DFT code, r²SCAN DFPT Γ-point phonons, permittivity and Born charges with their ground state (12 atoms, 81 k-points, further k-points of its own for the field's response): 1.9 min on 16 vCPUs (AMD EPYC).", "pydefect, finite-size charge corrections, 12 runs: 2 to 3 s each on 4 vCPUs, summing to 26 s.", "Its runs, timed or not, include those on the perfect crystal, and the semilocal search for the defect's structures."]}}